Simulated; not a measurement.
{"formula": "SrPdPtGe2", "space_group": "I-4m2", "property": "relaxed structure and formation energy", "method": {"name": "r²SCAN", "program": "our DFT code", "known_error": "On alloys and other crystals with few anions or none in our tests, it missed measured formation enthalpies by 0.05 eV per atom and volumes by 1.5% on average. Its competing phases and elements may have used any of our builds. Put on one zero, their energies agreed within 0.13 meV per atom in nine of ten, but about one magnetic run in fifty ended in another state."}, "notes": ["A learned potential took the relaxation's first steps, and DFT finished it. No distortion of lower symmetry was looked for, except any that an order of spins or orbitals brings, so the crystal may be unstable against one.", "The values with spin–orbit coupling rest on a further run, with no atom moved. All the others leave it out. In our tests on six compounds, our DFT code and VASP differed by 0.01 eV per atom on average in the coupling's effect on the formation energy.", "The hull is built from a list of measured and predicted phases of these elements, in the same method. Most of those were relaxed by a learned potential and then loosely by DFT, which in a few left the potential's cell as it was.", "In our tests the cohesive energies of 22 transition metals missed by 0.4 eV per atom on average, and a compound carries its elements' errors in proportion.", "The states at the Fermi level are averaged over about 0.1 eV.", "The formation energy is relative to fcc Sr (ferromagnetic in r²SCAN, unlike the real metal; the moments lower that metal by about 8 meV per Sr atom), fcc Pd (ferromagnetic in r²SCAN, unlike the real metal; the moments lower that metal by about 10 meV per Pd atom), fcc Pt and diamond Ge."], "structure": {"cell": {"a": 4.4, "c": 10.325}, "sites": [["Sr", "2a", 0, 0, 0], ["Pd", "2c", 0, 0.5, 0.25], ["Pt", "2d", 0, 0.5, 0.75], ["Ge", "4e", 0, 0, 0.3692]], "relaxed_in": "r²SCAN", "before_relaxation": {"source": "a calculated one from the Alexandria database", "space_group": "I-4m2", "cell": {"a": 4.444, "c": 10.352}, "sites": [["Sr", "2a", 0, 0, 0], ["Pd", "2c", 0, 0.5, 0.25], ["Pt", "2d", 0, 0.5, 0.75], ["Ge", "4e", 0, 0, 0.3693]]}}, "values": {"formation_energy_eV_per_atom": -0.774, "energy_above_hull_meV_per_atom": 35, "cohesive_energy_eV_per_atom": 4.64, "band_gap_eV": 0.0, "states_at_fermi_level_per_eV_per_atom": 0.52, "unenhanced_sommerfeld_coefficient_mJ_per_K2_per_mol_of_atoms": 1.22, "density_g_per_cm3": 8.88, "volume_Å3_per_atom": 19.99, "magnetic_order": "none", "formation_energy_with_spin_orbit_eV_per_atom": -0.761, "band_gap_with_spin_orbit_eV": 0.0, "states_at_fermi_level_with_spin_orbit_per_eV_per_atom": 0.52, "dimensions_of_bonding": 3, "is_polar": false, "nearest_neighbours_Å": {"Pd–Ge": 2.52, "Pt–Ge": 2.52, "Sr–Pd": 3.39}, "neighbours": {"Sr": "4 Pd at 3.39 Å, 4 Pt at 3.39 Å and 8 Ge at 3.39 Å [2 more Ge at 3.81 Å]", "Pd": "4 Ge at 2.52 Å, 4 Pt at 3.11 Å and 4 Sr at 3.39 Å", "Pt": "4 Ge at 2.52 Å, 4 Pd at 3.11 Å and 4 Sr at 3.39 Å", "Ge": "2 Pd at 2.52 Å, 2 Pt at 2.52 Å, 1 Ge at 2.70 Å and 4 Sr at 3.39 Å [1 more Sr at 3.81 Å]"}, "lowest_mixture_of_other_formulas": [{"formula": "Sr2PdPt3Ge4", "space_group": "P-4m2", "share_of_atoms": 0.667, "formation_energy_eV_per_atom": -0.836, "structure_is_from": "Alexandria"}, {"formula": "SrPd2Ge2", "space_group": "I4/mmm", "share_of_atoms": 0.333, "formation_energy_eV_per_atom": -0.731, "structure_is_from": "the Materials Project"}], "energy_above_that_mixture_meV_per_atom": 27}, "notes_on_the_results": {"notes": ["The crystal lies 35 meV per atom above another structure of this formula, one built by analogy with a form of LaPdPtGe₂, in space group P4/nmm. That structure has a formation energy of −0.809 eV per atom and 19.8 Å³ per atom, and is listed with 10 atoms in its primitive cell. On its own mesh of k-points, that structure's gap is zero in r²SCAN.", "No lower state came from starting with parallel or opposed spins."]}, "run_times": {"relaxation_and_ground_state": ["The learned potential PET-MAD, first guess at the structure, which DFT may not use (5 atoms): 14 s on 4 vCPUs (AMD EPYC).", "Our DFT code, r²SCAN single point, 11 runs: from 6 s (5 atoms, 432 k-points, light settings) to 27 s (10 atoms, 216 k-points, spin-polarised, light settings) on 4 vCPUs (AMD EPYC), summing to 2.1 min.", "Our DFT code, r²SCAN single point (10 atoms, 256 k-points, spin-polarised, light settings): 15 s on 16 vCPUs (AMD EPYC).", "Our DFT code, r²SCAN relaxation, 2 runs (5 atoms, 5 steps): 13 s (400 k-points) and 21 s (864 k-points) on 4 vCPUs (AMD EPYC).", "Our DFT code, r²SCAN single point with band energies (5 atoms, 512 k-points, bands at 199 k-points): 22 s on 4 vCPUs (AMD EPYC).", "Our DFT code, r²SCAN single point with density of states (5 atoms, 243 k-points, 1,944-point k-mesh for the density of states): 12 s on 4 vCPUs (AMD EPYC).", "Our DFT code, r²SCAN+SOC single point with density of states (5 atoms, 243 k-points, 1,944-point k-mesh for the density of states): 17 s on 16 vCPUs (AMD EPYC).", "Together these used 22 vCPU-minutes."]}}